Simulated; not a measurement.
{"formula": "Ca3Pt3Ga8", "space_group": "Immm", "property": "Bader charges", "method": {"name": "r²SCAN, with Bader's analysis of the density", "program": "our DFT code", "known_error": "In our tests on over 100 crystals, our DFT code's and VASP's mean charges of an element differed by 0.01 e in the median, and by about 0.3 e at most, in perchlorates, where our DFT code's match a calculation with all the electrons."}, "notes": ["Sites are numbered by element in the order of the structure's list, and are given only where an element's atoms differ by 0.05 e or more.", "A Bader charge is not an oxidation state: in a salt it's usually smaller, and in an alloy it also counts how the atoms share the space.", "Our own script averages the atoms' charges, and gives any maximum of the density on a bond between two like atoms of a non-metal or metalloid to those atoms.", "Electrons between the atoms, as in an electride, count as an atom's unless the density has a maximum there.", "The values leave out spin–orbit coupling."], "structure": {"cell": {"a": 4.243, "b": 9.863, "c": 12.497}, "sites": [["Ca", "2a", 0, 0, 0], ["Ca", "4i", 0, 0, 0.3286], ["Pt", "2d", 0.5, 0, 0.5], ["Pt", "4h", 0, 0.2407, 0.5], ["Ga", "8l", 0, 0.2845, 0.1219], ["Ga", "8l", 0, 0.3657, 0.3228]], "relaxed_in": "r²SCAN", "starting_structure": "a calculated one from the Alexandria database"}, "values": {"mean_charges_e": {"Ca": 1.4, "Pt": -1.2, "Ga": -0.07}, "charges_of_unlike_sites_e": {"Pt1": -1.07, "Pt2": -1.27, "Ga1": 0.07, "Ga2": -0.22}, "mean_basin_volumes_Å3": {"Ca": 13.4, "Pt": 23.9, "Ga": 18.7}}, "ground_state": {"method": "r²SCAN", "program": "our DFT code", "energy_above_hull_meV_per_atom": 58, "magnetic_order": "none"}, "notes_on_the_results": {"notes": ["The remaining notes are on the crystal's structure and ground state.", "Another structure of this formula, one from Alexandria in space group C2/m, lies 29 meV per atom below the crystal."]}, "run_times": {"this_property": ["Our DFT code, r²SCAN single point with Bader charges (14 atoms, 375 k-points): 17 s on 16 vCPUs (Intel Xeon)."]}}